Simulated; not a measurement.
{"formula": "FeTi4(PO4)6", "space_group": "C2", "property": "orbital make-up of the electronic states", "method": {"name": "r²SCAN+U (U = 2.5 eV on Fe and 1.4 eV on Ti), with Löwdin's projections of the states", "program": "our DFT code", "known_error": "In our tests on eleven compounds of Cr to Ni, VASP's U, which acts on other orbitals than our DFT code's, gave the d states 1 to 9 points more of the valence edge, in one made the lowest empty state another band's, and moved the d states' centre up by up to 0.4 eV and the anion's p down by up to 0.6 in the five where those were compared, while another choice of orbitals often changes a share by 10 to 60% of itself."}, "notes": ["Our DFT code projects the states on free atoms' orbitals, made orthogonal by Löwdin's method, and our own script averages over energy, so counts and shares are approximate.", "A shell's centre is the mean energy of the middle 80% of its filled states, over all its element's atoms, and its marks are the means around their 10% and 90% points. Its count includes its share of the bonds, so a formally empty shell has one too.", "What a shell has below the lowest energy that is counted, as in the 2s bands of N, O and F, is left out, so its count can be short.", "Energies are from the valence-band top, and states are counted down to −12 eV. A shell may have gaps between its marks, so its centre is a mean and needn't be a level. Weight in a distant band can pull a mark far out, and the centre too.", "The U lowers the filled states of the shell that it acts on and raises the empty ones, so these figures depend on its size.", "The shares of the highest filled and the lowest empty state are means over any states that are degenerate with them. Those within 0.3 eV can differ, since a flatter band nearby can outweigh that state.", "The rest of the states lies in shells that aren't named, such as most elements' outer s, or in no orbital, as between the atoms. Most metals' empty p shells aren't projected on, so their neighbours' counts and shares take in part of that weight.", "The remaining notes are on the crystal's structure and ground state.", "In our tests on oxides, the gap in r²SCAN with a U missed measured ones by 0.5 eV on average, and was about as often too wide as too narrow.", "r²SCAN+U can choose the wrong magnetic order, or give one to a crystal that really has none.", "With a U, an order of the d orbitals can distort a crystal far more than it really does."], "caution": "The crystal's structure or ground state is in some doubt; see the notes after the results.", "values": {"filled_shells": {"Fe 3d": {"electrons_per_atom": 6.1, "centre_eV": -3.31, "lower_mark_eV": -5.8, "upper_mark_eV": -0.2}, "Ti 3d": {"electrons_per_atom": 1.9, "centre_eV": -4.82, "lower_mark_eV": -8.1, "upper_mark_eV": -2.1}, "P 3p": {"electrons_per_atom": 1.0, "centre_eV": -6.09, "lower_mark_eV": -7.3, "upper_mark_eV": -3.2}, "O 2p": {"electrons_per_atom": 5.0, "centre_eV": -3.82, "lower_mark_eV": -7.4, "upper_mark_eV": -1.4}}, "shares_within_0.3_eV_of_the_valence_band_top_percent": {"Fe 3d": 90, "O 2p": 6, "Ti 3d": 1, "the rest": 2}, "shares_within_0.3_eV_of_the_conduction_band_bottom_percent": {"Ti 3d": 83, "O 2p": 10, "P 3p": 3, "Fe 3d": 1, "the rest": 4}, "shares_of_the_highest_filled_state_percent": {"Fe 3d": 89, "O 2p": 7, "Ti 3d": 1, "the rest": 2}, "shares_of_the_lowest_empty_state_percent": {"Ti 3d": 85, "O 2p": 7, "P 3p": 3, "Fe 3d": 1, "the rest": 5}, "other_spins_edge_below_the_valence_band_top_eV": 0.77, "other_spins_edge_above_the_conduction_band_bottom_eV": 0.01, "top_and_bottom_have_opposite_spins": false}, "structure": {"cell": {"a": 14.833, "b": 8.56, "c": 14.857, "beta": 109.3}, "sites": [["Fe", "4c", 0.1231, 0, 0.3732], ["Ti", "4c", 0.0522, 0.999, 0.1581], ["Ti", "4c", 0.0567, 0.5, 0.6677], ["Ti", "4c", 0.1957, 0.0016, 0.5843], ["Ti", "4c", 0.1957, 0.4991, 0.089], ["P", "2a", 0, 0.2886, 0], ["P", "2b", 0, 0.7885, 0.5], ["P", "4c", 0.102, 0.1381, 0.7432], ["P", "4c", 0.1088, 0.6501, 0.2558], ["P", "4c", 0.1438, 0.3571, 0.4998], ["P", "4c", 0.1448, 0.8548, 0.0007], ["P", "4c", 0.2475, 0.2111, 0.2579], ["O", "4c", 0.0098, 0.0511, 0.7415], ["O", "4c", 0.0134, 0.5879, 0.2573], ["O", "4c", 0.0167, 0.1835, 0.0886], ["O", "4c", 0.0383, 0.6895, 0.5888], ["O", "4c", 0.0554, 0.8874, 0.9131], ["O", "4c", 0.0679, 0.4176, 0.4113], ["O", "4c", 0.0792, 0.8961, 0.4853], ["O", "4c", 0.0843, 0.313, 0.7429], ["O", "4c", 0.0866, 0.3887, 0.0095], ["O", "4c", 0.1059, 0.8307, 0.2589], ["O", "4c", 0.1199, 0.0839, 0.6514], ["O", "4c", 0.1205, 0.3943, 0.5892], ["O", "4c", 0.1274, 0.5917, 0.1678], ["O", "4c", 0.1296, 0.9277, 0.0897], ["O", "4c", 0.1524, 0.1776, 0.4871], ["O", "4c", 0.1568, 0.6797, 0.0103], ["O", "4c", 0.1603, 0.1151, 0.2623], ["O", "4c", 0.1734, 0.5984, 0.7424], ["O", "4c", 0.1855, 0.0944, 0.8299], ["O", "4c", 0.1918, 0.6037, 0.3463], ["O", "4c", 0.2219, 0.3128, 0.17], ["O", "4c", 0.2241, 0.813, 0.6512], ["O", "4c", 0.2325, 0.9293, 0.9888], ["O", "4c", 0.2432, 0.4313, 0.5124]], "relaxed_in": "r²SCAN+U (U = 2.5 eV on Fe and 1.4 eV on Ti)", "starting_structure": "a calculated one from the Materials Project"}, "ground_state": {"method": "r²SCAN+U", "program": "our DFT code", "energy_above_hull_meV_per_atom": 0, "magnetic_order": "ferromagnetic", "kind_of_order_is_decided_in_this_method": false}, "notes_on_the_results": {"notes": ["The remaining notes are on the crystal's structure and ground state.", "The crystal's relaxation began in space group R32 with 70 atoms in the primitive cell, and didn't keep that symmetry.", "The magnetic order is undecided, since the lowest states are too close to rank with confidence.", "The electrons with a U may settle in several states, and this is the lowest that a search found in this cell."]}, "run_times": {"this_property": ["Our DFT code, r²SCAN+U single point with density of states (70 atoms, 48 k-points, 256-point k-mesh for the density of states, spin-polarised): 18 min on 16 vCPUs (AMD EPYC)."]}}